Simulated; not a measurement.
{"material": "amorphous Al₆₁Si₂₁La₁₈ oxynitride with 40% N", "nominal_atomic_percent": {"Al": 26.1, "La": 7.7, "N": 22.89, "O": 34.33, "Si": 8.98}, "how_its_cells_were_made": "The learned potential PET-MAD-S 1.6 cooled 6 melts of about 98 atoms (starting temperature 3700 to 4200 K) at 81 to 92 K/ps, with its pressure corrected to DFT's, to 45% of their starting temperature, and then to 300 K in a few ps. VASP, in r²SCAN+rVV10 without spin, then relaxed each glass's atoms and volume at 0 K. Springs kept the hot anions from pairing. So fast a quench leaves more disorder than a real glass has, and the composition may really crystallise or unmix.", "cell": "Number 1 of 6. One cell's values scatter about the glass's.", "atoms_in_the_cell": {"Al": 25, "La": 7, "N": 22, "O": 33, "Si": 9}, "structure": {"method": "A learned potential's quench, last relaxed in r²SCAN+rVV10 by our DFT code.", "cubic_cell_side_angstrom": 10.637, "positions_angstrom": {"Al": [[9.13, 2.95, 0.97], [4.59, 2.26, 2.42], [8.18, 2.83, 9.31], [0.73, 4.49, 6.79], [1.41, 2.86, 2.61], [4.99, 2.65, 5.29], [7.28, 1.31, 4.02], [0.06, 9.19, 6.97], [7.56, 0.14, 0.94], [4.93, 0.74, 10.3], [8.56, 9.0, 9.26], [3.85, 5.16, 6.27], [5.48, 8.49, 0.56], [1.44, 6.98, 0.41], [0.58, 5.77, 3.0], [7.82, 3.41, 6.35], [5.12, 8.21, 5.86], [8.91, 9.45, 4.57], [1.14, 1.36, 7.94], [0.98, 8.51, 3.22], [3.28, 5.25, 1.55], [5.42, 3.03, 8.24], [9.86, 3.37, 4.35], [2.16, 7.12, 5.59], [9.97, 6.87, 8.75]], "La": [[6.13, 6.08, 8.45], [1.19, 3.94, 10.06], [8.95, 6.35, 5.54], [8.93, 7.05, 1.12], [1.93, 0.43, 4.49], [3.16, 8.47, 8.54], [0.1, 0.08, 0.55]], "N": [[1.7, 10.04, 2.25], [2.74, 5.81, 10.54], [3.94, 6.29, 2.95], [8.74, 9.39, 0.37], [1.68, 4.55, 2.18], [6.75, 5.7, 3.57], [7.82, 0.14, 5.58], [5.09, 9.95, 6.78], [0.48, 7.3, 1.95], [3.97, 7.01, 6.52], [8.0, 3.03, 4.4], [4.75, 1.41, 8.62], [5.45, 8.25, 4.07], [8.49, 2.25, 7.63], [7.62, 3.76, 1.64], [4.07, 8.71, 1.69], [5.57, 1.82, 0.95], [4.57, 4.31, 4.81], [9.53, 4.93, 3.29], [6.5, 3.7, 9.67], [4.89, 4.11, 1.92], [10.5, 0.38, 6.94]], "O": [[2.54, 0.18, 7.58], [10.55, 9.69, 4.04], [6.59, 7.6, 1.64], [9.93, 4.05, 5.92], [6.81, 8.16, 6.52], [0.61, 2.36, 4.13], [7.89, 0.36, 2.69], [6.16, 2.71, 6.59], [0.73, 6.85, 4.47], [1.56, 8.38, 6.69], [2.09, 5.29, 6.04], [5.15, 7.83, 9.61], [8.39, 1.55, 0.06], [8.25, 7.21, 9.17], [8.18, 8.04, 3.68], [0.03, 6.31, 10.2], [3.4, 10.58, 10.58], [0.93, 1.46, 9.64], [3.75, 1.6, 5.94], [9.44, 3.82, 10.09], [7.89, 10.16, 7.99], [6.14, 10.08, 0.09], [5.55, 1.73, 3.86], [2.91, 1.93, 2.8], [7.53, 5.08, 6.85], [10.55, 5.91, 7.48], [2.7, 8.4, 4.16], [10.24, 8.65, 8.61], [9.38, 8.54, 6.04], [1.31, 3.13, 7.68], [4.47, 4.44, 7.76], [0.05, 2.37, 1.53], [1.86, 8.67, 10.58]], "Si": [[6.81, 9.8, 6.72], [8.86, 0.76, 7.02], [6.69, 7.44, 3.28], [4.01, 7.93, 3.19], [5.05, 5.09, 3.42], [2.8, 9.57, 1.07], [7.88, 4.39, 3.18], [6.15, 3.42, 0.76], [4.1, 0.67, 7.27]]}}, "density": {"method": "The volume that VASP's r²SCAN+rVV10 gave after the learned potential's quench.", "known_error": "It was 4% from the measured density (root mean square) in 45 oxide glasses and dense films.", "g_per_cm3": 3.77}, "thermal_conductivity": {"method": "Calculated by the harmonic theory of Allen and Feldman, in r²SCAN+rVV10 without spin, by our plane-wave PAW DFT code. That relaxed the cell's atoms again at its volume, to 0.003 eV/Å, and found its force constants by perturbation theory, at 500 eV and Γ. They were interpolated to 4×4×4 wavevectors, with the long-ranged forces of the Born charges. A mode's diffusivity sums its couplings to the others by the heat flux, and we gave that sum's delta function a Gaussian's standard deviation of 1.5 meV, which is four spacings of the lower half of the modes. The modes have Bose–Einstein statistics, and the structure is frozen at every temperature. Anharmonicity, the long free paths of sound waves, any electrons' heat and a film's interfaces are left out.", "known_error": "It usually reads low, and it failed its check on films. For about 55 bulk oxide glasses at room temperature, it gave a median 0.8 of the measured value, and 0.65 to 1.1 for eight in ten. About a quarter of those were measured as diffusivities, which we multiplied by our own heat capacities. For 19 oxide and nitride films the median was 0.8 too, but that range was 0.5 to 1.6, and it predicted the changes between one laboratory's films no better than assuming none. In–Zn and In–Ga–Zn oxides read 0.45 to 0.75, and no oxide of Hf or Zr could be checked. Other temperatures are nearly unchecked, and the cold values can be much lower still, as Si₃N₄'s was at 100 K.", "at_300_k_w_per_m_k": 1.02, "along_x_y_and_z_at_300_k_w_per_m_k": [1.16, 0.958, 0.95], "by_temperature_w_per_m_k": {"100 K": 0.409, "150 K": 0.634, "200 K": 0.805, "250 K": 0.931, "300 K": 1.02, "400 K": 1.14, "500 K": 1.21, "600 K": 1.26}}, "dielectric_response": {"method": "Perturbation theory in r²SCAN+rVV10 by our DFT code, on a shifted 2×2×2 mesh, with the ions' part from the harmonic modes at Γ. One soft mode can dominate that part in a cell.", "known_error": "These weren't themselves checked against measurements. In 356 oxide cells both constants were a median 2% above those of a method in VASP, whose static constant erred by about 25% against measured oxides. That one was 1.6 to 1.8 times too high for five of nine films with much La or Zr, and only 0.4 to 0.6 of the four highest measured constants, those of Nb₂O₅, SrTa₂O₆, LaLuO₃ and a bismuth borate.", "electronic_dielectric_constant": 3.61, "static_dielectric_constant": 11.3, "mean_born_charges_e": {"Al": 2.65, "La": 3.98, "N": -2.39, "O": -2.09, "Si": 3.05}}, "run_times": ["r²SCAN+rVV10 relaxation, perturbation theory with a field and Allen–Feldman sums in our DFT code (96 atoms): 446 s on 16 vCPUs (AMD EPYC)."]}